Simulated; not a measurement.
{"formula": "Au2ZrTe3", "space_group": "P2_1/m", "property": "band gap", "method": {"name": "HSE06, without phonons or spin–orbit coupling, but for the values that name the coupling", "program": "dft", "known_error": "In our tests HSE06 closed several narrow gaps, of up to 0.3 eV, and an optical one of 0.75 eV. A zero can also be false where the real crystal has a lower symmetry."}, "notes": ["The calculation keeps the crystal's symmetry, so it could miss a gap that needs orbitals or charges to order, or atoms to pair."], "caution": "The crystal's structure or ground state is in some doubt; see the notes after the results.", "structure": {"cell": {"a": 7.773, "b": 4.07, "c": 10.716, "beta": 103.46}, "sites": [["Au", "2e", 0.063, 0.25, 0.4248], ["Au", "2e", 0.594, 0.25, 0.0888], ["Zr", "2e", 0.2256, 0.25, 0.7096], ["Te", "2e", 0.5879, 0.25, 0.8174], ["Te", "2e", 0.6946, 0.25, 0.478], ["Te", "2e", 0.9538, 0.25, 0.1622]], "relaxed_in": "r²SCAN+rVV10", "starting_structure": "a calculated one from the Alexandria database"}, "values": {"band_gap_eV": 0.0, "band_gap_with_spin_orbit_eV": 0.0}, "ground_state": {"method": "r²SCAN+rVV10", "program": "dft", "energy_above_hull_meV_per_atom": 46, "band_gap_eV": 0.0, "band_gap_with_spin_orbit_eV": 0.0, "magnetic_order": "none"}, "notes_on_the_results": {"notes": ["The bands touch, cross or nearly do, so any gap is under 0.05 eV.", "The band edges aren't followed once the gap has closed, so how far the bands overlap or have crossed is unknown.", "When HSE06 is made self-consistent with spin–orbit coupling, any gap is still under 0.05 eV.", "The remaining notes are on the crystal's structure and ground state.", "Another structure of this formula, one built by analogy with a form of Cu₂ZrTe₃, in space group C2/m, lies 20 meV per atom below the crystal.", "The ground state's bands, in r²SCAN+rVV10, touch or overlap only slightly, and that functional can close a real gap."]}, "run_times": {"this_property": ["HSE06 single point with band energies (12 atoms, 48 k-points, bands at 9 k-points): 43 s on 16 vCPUs (AMD EPYC).", "HSE06+SOC single point with band energies (12 atoms, 48 k-points, bands at 4 k-points): 5.7 min on 16 vCPUs (AMD EPYC).", "Together these used 1.7 vCPU-hours."]}}